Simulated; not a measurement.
{"formula": "Mg5Ag3In", "space_group": "P6_3/mcm", "property": "optical response and colour of a metal", "method": {"name": "r²SCAN", "program": "dft", "known_error": "In our tests on 21 metals, its reflectance near 633 nm missed the measured one by 4 percentage points in the median, but by 19 to 28 in copper, TiN and AuAl₂, and in an earlier test by 38 in VN."}, "notes": ["The spectrum is that of independent particles, without local fields or spin–orbit coupling. The free electrons' damping isn't calculated, but taken as 0.1 eV. The transitions between bands are smeared by 0.1 eV, and their lifetimes, which would smooth peaks and dips, are left out.", "A reflectance is a flat surface's at normal incidence, and the colour is that of its mirror reflection in daylight. They and ε are means over polarisations. The film is free-standing and has that mean ε, and the sunlight is AM1.5G. The sphere is far smaller than the wavelength, and a value for a range is a mean over photon energy.", "r²SCAN puts the filled d bands of Ag too high, so any transitions from them begin too low, in a true metal by some tenths of an eV.", "The lowest plasmon is taken as the first energy at which ε₁ rises through zero with an ε₂ under 2, or under 5 if that zero is sharp. The strongest peak of energy loss can lie far higher. Over 8 eV ε₁ often grazes zero, so the plasmon can be many eV wide, and another zero could have counted. Its energy hasn't been tested against measurement."], "values": {"unscreened_plasma_energy_of_free_electrons_eV": 6.08, "least_unscreened_plasma_energy_over_polarisations_eV": 5.94, "polarisation_of_plasmon_and_onset": "none, as they are those of the mean ε", "lowest_plasmon_eV": 10.05, "interband_onset_eV": null, "reflectance_percent": {"450 nm": 81, "550 nm": 81, "633 nm": 83, "650 nm": 83}, "permittivity_at_633_nm": {"ε1": -27, "ε2": 17}, "interband_ε2": {"0.5 eV": 130, "0.75 eV": 65, "1 eV": 50, "1.25 eV": 44, "1.5 eV": 34, "2 eV": 15, "3 eV": 5.7, "5 eV": 1.2}, "plasmonic_quality_−ε1/ε2_at_633_nm": 1.6, "colour_CIELAB": {"L*": 93, "a*": 1, "b*": 1, "C*": 1}, "sunlight_absorbed_by_an_opaque_piece_percent": 17, "daylight_through_a_10_nm_film_percent": 21, "width_of_hyperbolic_range_eV": 0.0, "absorption_of_a_small_sphere_in_water_um2_per_um3": {"400 to 700 nm": 8.6, "700 to 1350 nm": 2.1}, "mean_interband_ε2_from_800_to_2500_nm": 58}, "structure": {"cell": {"a": 8.308, "c": 5.919}, "sites": [["Mg", "4d", "1/3", "2/3", 0], ["Mg", "6g", 0.3287, 0, 0.25], ["Ag", "6g", 0.6556, 0, 0.25], ["In", "2b", 0, 0, 0]], "relaxed_in": "r²SCAN", "starting_structure": "a calculated one from the Alexandria database"}, "ground_state": {"method": "r²SCAN", "program": "dft", "energy_above_hull_meV_per_atom": 64, "magnetic_order": "none"}, "notes_on_the_results": {"notes": ["The free electrons' plasma energy is 6.08 eV (5.9 across c and 6.3 along c). With the transitions between bands, the lowest plasmon lies at 10.05 eV, where the mean ε₁ rises through zero and ε₂, with the free electrons' part, is 0.85.", "Up to 8 eV, the mean ε₂ of the transitions between bands has a local peak of 1.5 at 5.7 eV. It is already over 1 at 0.3 eV, the lowest energy that is looked at, so no onset is given. A clear window, in which it stays under 1 just above the plasmon, is looked for only where the plasmon lies under 5 eV.", "At 633 nm, depending on the polarisation, it reflects 81% across c and 87% along c, a contrast of 6 points.", "Between 0.5 and 5 eV, a small sphere of it in water absorbs with its most prominent peak at 4.98 eV, where its cross-section for each volume is 452 μm² per μm³ and ε is −3.4 + 0.96i. The sphere's plasmon needs ε₁ near −3.5 and a small ε₂."]}, "run_times": {"this_property": ["r²SCAN single point with independent-particle optics (18 atoms, 216 k-points, 224 bands, k·p interpolation between the k-points): 4.7 min on 4 vCPUs (Intel Xeon)."]}}